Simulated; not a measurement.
{"formula": "Li2PbCdBr6", "space_group": "R3", "property": "effective masses", "method": {"name": "r²SCAN+rVV10 without spin–orbit coupling or phonons, as the bare bands' conductivity masses, averaged over each edge's carriers at 300 K", "program": "The DFT code and BoltzTraP2 26.3.1", "known_error": "Without spin–orbit coupling, masses in compounds of Tl, Pb, Bi, Po or At can be far off, and in our tests on two lead chalcogenides were about four times the measured ones or more."}, "notes": ["A carrier's mass is the harmonic mean over directions.", "The distance to the next band is the least at one k-point, among the states within 0.1 eV of the edge.", "Spin–orbit coupling on its heavy atoms can change the masses markedly.", "Coordinates of k are in the reciprocal axes of the conventional cell.", "The remaining notes are on the crystal's structure and ground state.", "Without spin–orbit coupling, the gap in r²SCAN+rVV10 of a halide of Tl or Pb is typically about 10% too narrow.", "With spin–orbit coupling a gap in r²SCAN+rVV10 is usually too narrow, so it needn't be nearer the real one than the gap without."], "values": {"electron_mass_mₑ": 1.0, "electron_masses_by_direction_mₑ": {"in the ab plane": 0.88, "along c": 1.4}, "electron_density_of_states_mass_mₑ": 1.6, "effective_density_of_conduction_states_at_300_K_per_cm3": 5.1e+19, "conduction_bottom_at": "zone-boundary point k = (0, 0, 1.5)", "distance_to_the_next_conduction_band_eV": 0.84, "hole_mass_mₑ": 2.1, "hole_masses_by_direction_mₑ": {"in the ab plane": 1.5, "along c": 8.7}, "hole_density_of_states_mass_mₑ": 7.0, "effective_density_of_valence_states_at_300_K_per_cm3": 4.7e+20, "valence_top_at": "near k = (0.28, −0.17, 0.53)", "distance_to_the_next_valence_band_eV": 0.44}, "structure": {"cell": {"a": 7.019, "c": 19.165}, "sites": [["Li", "3a", 0, 0, 0], ["Li", "3a", 0, 0, 0.4967], ["Pb", "3a", 0, 0, 0.1957], ["Cd", "3a", 0, 0, 0.6908], ["Br", "9b", 0.0011, 0.3492, 0.7555], ["Br", "9b", 0.0097, 0.6204, 0.2602]], "relaxed_in": "r²SCAN+rVV10", "starting_structure": "a calculated one from the Alexandria database"}, "ground_state": {"method": "r²SCAN+rVV10", "program": "dft", "energy_above_hull_meV_per_atom": 37, "magnetic_order": "none"}, "run_times": {"this_property": ["r²SCAN+rVV10 single point with band energies, 2 runs (10 atoms, 50 k-points): 10 s (bands at 1 k-point) and 24 s (bands at 40 k-points) on 4 vCPUs (Intel Xeon).", "r²SCAN+rVV10 single point with band energies, 4 runs (10 atoms, 50 k-points): from 19 s to 27 s (both of those: bands at 320 k-points) on 16 vCPUs (Intel Xeon), summing to 93 s.", "BoltzTraP2, band interpolation and Boltzmann transport (10 atoms, 2 bands, 533 irreducible k-points): 4 s on 4 vCPUs (Intel Xeon).", "Together these used 27 vCPU-minutes."]}}